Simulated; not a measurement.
{"material": "InP/Hg₀.₄₃₇₅Zn₀.₅₆₂₅Se on InP(110)", "family": "junctions between semiconductors of different families", "design": {"substrate": "InP", "face": "110", "first": "InP", "second": "Hg0.4375Zn0.5625Se"}, "junction": "InP/Hg₀.₄₃₇₅Zn₀.₅₆₂₅Se on InP(110)", "substrate": "InP", "face": "110", "method": "VASP. Each layer is strained to the substrate's lattice and relaxed in r²SCAN+rVV10. Its band edges are HSE06's, plus the shift that spin–orbit coupling gives the valence edge in r²SCAN. A superlattice of the two, relaxed in r²SCAN, lines them up. An alloy's conduction edge is the centre of its lowest unfolded valley. Its valence edge comes from the centre of its cell's three top levels, split again by the standard three-band formula, with its parents' calculated splitting under this strain and the cell's own strength of spin–orbit coupling.", "check_against_measurements": {"summary": "Against 14 measured junctions between families, the barrier for holes missed by 0.38 eV on average and by up to 0.75. Ten have germanium or its tin alloy as one side, six of them from one laboratory, and all ten steps came out too large in size. Only two join a III–V to a II–VI, and both came out about 0.2 eV too small. The other two, with silicon and copper chloride, came out 0.6 eV too small, and silicon-rich layers were left out of these rules after that was seen. Ten were measured on (001), where the offset depends on the interface's make-up, and all were calculated on (110). Barriers for electrons missed by 0.34 on average, their changes were no better than predicting none, and the gaps weren't scored.", "properties": {"barrier for holes": {"bar": "missed, with values 0.38 eV off on average against a bar of 0.34, though its error in a change is 0.17 where predicting no change has 0.49", "least_change_taken_as_resolved": "0.65 eV"}}, "failed": {"barrier for electrons": "an error in a change of 0.34 eV, against a bar of 0.17 and 0.33 for predicting no change"}}, "limits": "The atoms are at rest and the interfaces abrupt. Each layer is taken as coherent and uniform, whether or not it could be grown so. This method's gaps are mostly too small, by up to about 0.3 eV in cubic III–V compounds, 0.5 in cubic II–VI ones and 0.9 in ZnO, so it can close a narrow gap that is really open. Real interfaces between families mix and dope each other, which is left out. Against the centre of the top levels in cells of 256 atoms, in r²SCAN without spin–orbit coupling, an alloy's valence edge was mostly within 0.04 eV, but up to 0.12 too low in alloys of very unlike anions, whose highest, partly localised level lay up to 0.18 above it. The small cell also mixes the valleys, so the conduction edge can lie 0.3 eV above the cell's lowest level, and is then uncertain by about 0.1.", "definition": "A barrier is the step in energy that a carrier meets in passing from the first layer into the second, as the mean of the superlattice's two interfaces. For electrons it is the second layer's conduction edge less the first's, and for holes the first layer's valence edge less the second's.", "barriers_eV": {"HSE06": {"electrons": -0.473, "holes": 0.132}, "HSE06 with spin–orbit coupling": {"electrons": -0.473, "holes": 0.07}}, "alignment_as_calculated": "of type II, with electrons in the second layer and holes in the first, whose edges lie 0.91 eV apart, though its smaller barrier is near enough to zero for the method's error to change the type", "first_layer": {"material": "InP", "cell": "four atoms", "unstrained_a_by_Vegards_law_A": 5.885, "mean_strain_in_plane_percent": 0.0, "strain_along_growth_axis_percent": -0.0, "mean_tensile_stress_in_plane_GPa": -0.0, "mean_bond_lengths_A": {"In–P": 2.548}, "band_gap_eV": {"HSE06": 1.411, "HSE06 with spin–orbit coupling": 1.384}, "HSE06_valleys_above_conduction_edge_eV": {"Γ": [0.0], "L": [0.81, 0.81, 0.81, 0.81], "X": [0.97, 0.97, 0.97], "Δ": [1.04, 1.04, 1.04]}, "r2SCAN_splitting_of_top_two_valence_bands_eV": 0.0, "structure_before_relaxing": {"cell_A": [[4.161, 0.0, 0.0], [0.0, 5.885, 0.0], [0.0, 0.0, 4.161]], "symbols": ["In", "P", "In", "P"], "positions_A": [[0.0, 0.0, 1.04], [0.0, 1.471, 3.121], [2.081, 2.942, 3.121], [2.081, 4.414, 1.04]]}, "structure_after_relaxing": {"cell_A": [[4.161, 0.0, 0.0], [0.0, 5.885, 0.0], [0.0, 0.0, 4.161]], "symbols": ["In", "P", "In", "P"], "positions_A": [[0.0, 0.0, 1.04], [0.0, 1.471, 3.121], [2.081, 2.942, 3.121], [2.081, 4.414, 1.04]]}}, "second_layer": {"material": "Hg0.4375Zn0.5625Se", "cell": "one special quasirandom structure of 32 atoms", "unstrained_a_by_Vegards_law_A": 5.873, "mean_strain_in_plane_percent": 0.2, "strain_along_growth_axis_percent": -0.42, "mean_tensile_stress_in_plane_GPa": 0.4, "mean_bond_lengths_A": {"Hg–Se": 2.656, "Zn–Se": 2.464}, "band_gap_eV": {"HSE06": 1.07, "HSE06 with spin–orbit coupling": 0.981}, "HSE06_valleys_above_conduction_edge_eV": {"Γ": [0.0], "L": [1.55, 1.54, 1.57, 1.56], "X": [2.53, 2.53, 2.46], "Δ": [2.6, 2.6, 2.48]}, "splitting_of_top_two_valence_bands_from_its_parents_under_this_strain_eV": 0.012, "small_cells_own_highest_level_above_the_valence_edge_eV": 0.038, "structure_before_relaxing": {"cell_A": [[8.323, 0.0, 0.0], [0.0, 11.77, 0.0], [0.0, 0.0, 8.296]], "symbols": ["Hg", "Se", "Hg", "Se", "Zn", "Se", "Zn", "Se", "Hg", "Se", "Hg", "Se", "Zn", "Se", "Hg", "Se", "Hg", "Se", "Zn", "Se", "Zn", "Se", "Zn", "Se", "Zn", "Se", "Hg", "Se", "Zn", "Se", "Zn", "Se"], "positions_A": [[0.0, 0.0, 1.037], [0.0, 1.471, 3.111], [2.081, 2.942, 3.111], [2.081, 4.414, 1.037], [0.0, 0.0, 5.185], [0.0, 1.471, 7.259], [2.081, 2.942, 7.259], [2.081, 4.414, 5.185], [0.0, 5.885, 1.037], [0.0, 7.356, 3.111], [2.081, 8.828, 3.111], [2.081, 10.299, 1.037], [0.0, 5.885, 5.185], [0.0, 7.356, 7.259], [2.081, 8.828, 7.259], [2.081, 10.299, 5.185], [4.161, 0.0, 1.037], [4.161, 1.471, 3.111], [6.242, 2.942, 3.111], [6.242, 4.414, 1.037], [4.161, 0.0, 5.185], [4.161, 1.471, 7.259], [6.242, 2.942, 7.259], [6.242, 4.414, 5.185], [4.161, 5.885, 1.037], [4.161, 7.356, 3.111], [6.242, 8.828, 3.111], [6.242, 10.299, 1.037], [4.161, 5.885, 5.185], [4.161, 7.356, 7.259], [6.242, 8.828, 7.259], [6.242, 10.299, 5.185]]}, "structure_after_relaxing": {"cell_A": [[8.323, 0.0, 0.0], [0.0, 11.77, 0.0], [0.0, 0.0, 8.271]], "symbols": ["Hg", "Se", "Hg", "Se", "Zn", "Se", "Zn", "Se", "Hg", "Se", "Hg", "Se", "Zn", "Se", "Hg", "Se", "Hg", "Se", "Zn", "Se", "Zn", "Se", "Zn", "Se", "Zn", "Se", "Hg", "Se", "Zn", "Se", "Zn", "Se"], "positions_A": [[-0.049, 0.09, 0.969], [-0.139, 1.506, 3.216], [2.082, 2.973, 3.163], [2.189, 4.379, 0.903], [-0.032, 0.071, 5.21], [-0.001, 1.659, 7.105], [2.1, 2.98, 7.166], [2.077, 4.557, 5.302], [-0.061, 5.809, 0.971], [0.002, 7.215, 3.215], [2.135, 8.788, 3.218], [2.083, 10.3, 1.048], [-0.041, 5.82, 5.195], [-0.128, 7.358, 7.087], [2.14, 8.739, 7.183], [2.084, 10.557, 5.201], [4.211, 0.094, 0.962], [4.287, 1.481, 3.22], [6.219, 2.971, 3.178], [6.118, 4.232, 1.04], [4.188, 0.061, 5.201], [4.162, 1.63, 7.083], [6.224, 2.98, 7.18], [6.244, 4.418, 5.174], [4.2, 5.781, 0.996], [4.175, 7.09, 3.1], [6.209, 8.825, 3.21], [6.239, 10.152, 0.916], [4.2, 5.819, 5.197], [4.314, 7.221, 7.227], [6.216, 8.794, 7.168], [6.228, 10.429, 5.323]]}}, "superlattice_before_relaxing": {"cell_A": [[8.323, 0.0, 0.0], [0.0, 11.77, 0.0], [0.0, 0.0, 33.186]], "symbols": ["In", "P", "In", "P", "In", "P", "In", "P", "In", "P", "In", "P", "In", "P", "In", "P", "In", "P", "In", "P", "In", "P", "In", "P", "In", "P", "In", "P", "In", "P", "In", "P", "In", "P", "In", "P", "In", "P", "In", "P", "In", "P", "In", "P", "In", "P", "In", "P", "In", "P", "In", "P", "In", "P", "In", "P", "In", "P", "In", "P", "In", "P", "In", "P", "Hg", "Se", "Hg", "Se", "Zn", "Se", "Zn", "Se", "Hg", "Se", "Hg", "Se", "Zn", "Se", "Hg", "Se", "Hg", "Se", "Zn", "Se", "Zn", "Se", "Zn", "Se", "Zn", "Se", "Hg", "Se", "Zn", "Se", "Zn", "Se", "Hg", "Se", "Hg", "Se", "Zn", "Se", "Zn", "Se", "Hg", "Se", "Hg", "Se", "Zn", "Se", "Hg", "Se", "Hg", "Se", "Zn", "Se", "Zn", "Se", "Zn", "Se", "Zn", "Se", "Hg", "Se", "Zn", "Se", "Zn", "Se"], "positions_A": [[0.0, 0.0, 1.04], [0.0, 1.471, 3.121], [2.081, 2.942, 3.121], [2.081, 4.414, 1.04], [0.0, 0.0, 5.202], [0.0, 1.471, 7.282], [2.081, 2.942, 7.282], [2.081, 4.414, 5.202], [0.0, 0.0, 9.363], [0.0, 1.471, 11.444], [2.081, 2.942, 11.444], [2.081, 4.414, 9.363], [0.0, 0.0, 13.524], [0.0, 1.471, 15.605], [2.081, 2.942, 15.605], [2.081, 4.414, 13.524], [0.0, 5.885, 1.04], [0.0, 7.356, 3.121], [2.081, 8.828, 3.121], [2.081, 10.299, 1.04], [0.0, 5.885, 5.202], [0.0, 7.356, 7.282], [2.081, 8.828, 7.282], [2.081, 10.299, 5.202], [0.0, 5.885, 9.363], [0.0, 7.356, 11.444], [2.081, 8.828, 11.444], [2.081, 10.299, 9.363], [0.0, 5.885, 13.524], [0.0, 7.356, 15.605], [2.081, 8.828, 15.605], [2.081, 10.299, 13.524], [4.161, 0.0, 1.04], [4.161, 1.471, 3.121], [6.242, 2.942, 3.121], [6.242, 4.414, 1.04], [4.161, 0.0, 5.202], [4.161, 1.471, 7.282], [6.242, 2.942, 7.282], [6.242, 4.414, 5.202], [4.161, 0.0, 9.363], [4.161, 1.471, 11.444], [6.242, 2.942, 11.444], [6.242, 4.414, 9.363], [4.161, 0.0, 13.524], [4.161, 1.471, 15.605], [6.242, 2.942, 15.605], [6.242, 4.414, 13.524], [4.161, 5.885, 1.04], [4.161, 7.356, 3.121], [6.242, 8.828, 3.121], [6.242, 10.299, 1.04], [4.161, 5.885, 5.202], [4.161, 7.356, 7.282], [6.242, 8.828, 7.282], [6.242, 10.299, 5.202], [4.161, 5.885, 9.363], [4.161, 7.356, 11.444], [6.242, 8.828, 11.444], [6.242, 10.299, 9.363], [4.161, 5.885, 13.524], [4.161, 7.356, 15.605], [6.242, 8.828, 15.605], [6.242, 10.299, 13.524], [8.274, 0.09, 17.615], [8.183, 1.506, 19.862], [2.082, 2.973, 19.808], [2.189, 4.379, 17.548], [8.29, 0.071, 21.855], [8.322, 1.659, 23.75], [2.1, 2.98, 23.812], [2.077, 4.557, 21.947], [8.262, 5.809, 17.616], [0.002, 7.215, 19.861], [2.135, 8.788, 19.863], [2.083, 10.3, 17.693], [8.282, 5.82, 21.84], [8.195, 7.358, 23.732], [2.14, 8.739, 23.828], [2.084, 10.557, 21.846], [4.211, 0.094, 17.608], [4.287, 1.481, 19.865], [6.219, 2.971, 19.823], [6.118, 4.232, 17.686], [4.188, 0.061, 21.846], [4.162, 1.63, 23.728], [6.224, 2.98, 23.825], [6.244, 4.418, 21.82], [4.2, 5.781, 17.641], [4.175, 7.09, 19.745], [6.209, 8.825, 19.856], [6.239, 10.152, 17.562], [4.2, 5.819, 21.842], [4.314, 7.221, 23.873], [6.216, 8.794, 23.814], [6.228, 10.429, 21.968], [8.274, 0.09, 25.885], [8.183, 1.506, 28.132], [2.082, 2.973, 28.079], [2.189, 4.379, 25.819], [8.29, 0.071, 30.126], [8.322, 1.659, 32.02], [2.1, 2.98, 32.082], [2.077, 4.557, 30.218], [8.262, 5.809, 25.887], [0.002, 7.215, 28.131], [2.135, 8.788, 28.134], [2.083, 10.3, 25.964], [8.282, 5.82, 30.111], [8.195, 7.358, 32.003], [2.14, 8.739, 32.099], [2.084, 10.557, 30.117], [4.211, 0.094, 25.878], [4.287, 1.481, 28.136], [6.219, 2.971, 28.094], [6.118, 4.232, 25.956], [4.188, 0.061, 30.117], [4.162, 1.63, 31.999], [6.224, 2.98, 32.096], [6.244, 4.418, 30.09], [4.2, 5.781, 25.912], [4.175, 7.09, 28.016], [6.209, 8.825, 28.126], [6.239, 10.152, 25.832], [4.2, 5.819, 30.113], [4.314, 7.221, 32.143], [6.216, 8.794, 32.084], [6.228, 10.429, 30.239]]}, "superlattice_after_relaxing": {"cell_A": [[8.323, 0.0, 0.0], [0.0, 11.77, 0.0], [0.0, 0.0, 33.186]], "symbols": ["In", "P", "In", "P", "In", "P", "In", "P", "In", "P", "In", "P", "In", "P", "In", "P", "In", "P", "In", "P", "In", "P", "In", "P", "In", "P", "In", "P", "In", "P", "In", "P", "In", "P", "In", "P", "In", "P", "In", "P", "In", "P", "In", "P", "In", "P", "In", "P", "In", "P", "In", "P", "In", "P", "In", "P", "In", "P", "In", "P", "In", "P", "In", "P", "Hg", "Se", "Hg", "Se", "Zn", "Se", "Zn", "Se", "Hg", "Se", "Hg", "Se", "Zn", "Se", "Hg", "Se", "Hg", "Se", "Zn", "Se", "Zn", "Se", "Zn", "Se", "Zn", "Se", "Hg", "Se", "Zn", "Se", "Zn", "Se", "Hg", "Se", "Hg", "Se", "Zn", "Se", "Zn", "Se", "Hg", "Se", "Hg", "Se", "Zn", "Se", "Hg", "Se", "Hg", "Se", "Zn", "Se", "Zn", "Se", "Zn", "Se", "Zn", "Se", "Hg", "Se", "Zn", "Se", "Zn", "Se"], "positions_A": [[-0.042, -0.004, 1.068], [-0.007, 1.511, 3.102], [2.084, 2.976, 3.058], [2.084, 4.383, 0.944], [-0.0, 0.015, 5.168], [-0.0, 1.5, 7.238], [2.082, 2.971, 7.227], [2.082, 4.44, 5.149], [-0.001, 0.031, 9.317], [0.001, 1.484, 11.408], [2.078, 2.963, 11.384], [2.08, 4.44, 9.31], [0.004, 0.012, 13.496], [0.005, 1.569, 15.507], [2.096, 2.985, 15.48], [2.085, 4.476, 13.434], [-0.012, 5.814, 1.045], [-0.001, 7.37, 3.061], [2.083, 8.837, 3.112], [2.082, 10.391, 1.11], [0.003, 5.913, 5.154], [0.001, 7.383, 7.231], [2.083, 8.849, 7.266], [2.082, 10.313, 5.189], [-0.001, 5.909, 9.304], [0.0, 7.401, 11.365], [2.084, 8.865, 11.408], [2.082, 10.335, 9.331], [0.002, 5.927, 13.433], [0.001, 7.408, 15.483], [2.136, 8.769, 15.55], [2.092, 10.31, 13.512], [4.207, -0.006, 1.074], [4.172, 1.511, 3.103], [6.242, 2.987, 3.075], [6.244, 4.35, 0.931], [4.164, 0.014, 5.164], [4.163, 1.501, 7.229], [6.242, 2.973, 7.236], [6.243, 4.451, 5.16], [4.164, 0.031, 9.303], [4.162, 1.5, 11.377], [6.246, 2.964, 11.409], [6.244, 4.435, 9.326], [4.159, 0.021, 13.445], [4.162, 1.541, 15.471], [6.233, 2.977, 15.515], [6.24, 4.475, 13.469], [4.179, 5.819, 1.021], [4.166, 7.367, 3.051], [6.244, 8.851, 3.053], [6.243, 10.259, 0.933], [4.16, 5.916, 5.156], [4.161, 7.375, 7.249], [6.241, 8.848, 7.235], [6.243, 10.31, 5.148], [4.164, 5.909, 9.34], [4.163, 7.394, 11.419], [6.241, 8.867, 11.395], [6.242, 10.329, 9.31], [4.162, 5.944, 13.519], [4.172, 7.257, 15.702], [6.195, 8.772, 15.522], [6.234, 10.321, 13.496], [8.296, 0.158, 17.507], [8.176, 1.432, 19.883], [2.076, 2.878, 19.879], [2.171, 4.422, 17.671], [8.282, 0.048, 21.91], [8.321, 1.625, 23.807], [2.1, 2.95, 23.877], [2.076, 4.502, 21.992], [8.259, 5.999, 17.479], [-0.002, 7.137, 19.903], [2.11, 8.728, 19.908], [2.078, 10.246, 17.71], [8.276, 5.754, 21.89], [8.192, 7.31, 23.774], [2.129, 8.715, 23.851], [2.077, 10.524, 21.863], [4.183, 0.159, 17.488], [4.288, 1.409, 19.87], [6.218, 2.908, 19.865], [6.138, 4.319, 17.8], [4.189, 0.029, 21.876], [4.156, 1.583, 23.778], [6.218, 2.938, 23.877], [6.234, 4.36, 21.862], [4.184, 5.869, 17.609], [4.169, 7.064, 19.797], [6.226, 8.749, 19.962], [6.241, 10.197, 17.716], [4.195, 5.765, 21.87], [4.304, 7.189, 23.888], [6.215, 8.75, 23.88], [6.228, 10.396, 22.038], [8.273, 0.045, 25.934], [8.182, 1.491, 28.172], [2.087, 2.943, 28.132], [2.19, 4.351, 25.872], [8.293, 0.049, 30.149], [8.328, 1.574, 32.109], [2.092, 2.995, 32.256], [2.084, 4.491, 30.298], [8.263, 5.784, 25.943], [0.004, 7.162, 28.209], [2.134, 8.739, 28.183], [2.076, 10.249, 26.005], [8.289, 5.768, 30.189], [8.217, 7.355, 32.075], [2.101, 8.929, 32.326], [2.083, 10.533, 30.132], [4.196, 0.049, 25.934], [4.293, 1.457, 28.191], [6.218, 2.954, 28.124], [6.114, 4.209, 25.99], [4.191, 0.039, 30.168], [4.167, 1.573, 32.117], [6.245, 2.998, 32.208], [6.243, 4.367, 30.14], [4.198, 5.761, 25.916], [4.175, 7.048, 28.024], [6.214, 8.772, 28.182], [6.234, 10.112, 25.894], [4.197, 5.771, 30.108], [4.283, 7.347, 32.02], [6.249, 8.879, 32.23], [6.241, 10.407, 30.27]]}, "run_times": ["r²SCAN+rVV10 relaxation of a strained layer in VASP, 2 runs (4 to 32 atoms): 53 to 2,880 s each on 16 vCPUs (AMD EPYC, Intel Xeon).", "r²SCAN and HSE06 levels of a strained layer in VASP, 2 runs (4 to 32 atoms): 90 to 1,768 s each on 16 vCPUs (AMD EPYC, Intel Xeon).", "r²SCAN levels of a strained layer, without and with spin–orbit coupling, in VASP, 2 runs (4 to 32 atoms): 52 to 909 s each on 16 vCPUs (AMD EPYC, Intel Xeon).", "r²SCAN relaxation of the superlattice in VASP (128 atoms): 3,546 s on 60 vCPUs (AMD EPYC)."]}